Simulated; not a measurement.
{"formula": "La5O2NS4", "space_group": "C2/m", "property": "point defect", "of": {"defect": "O vacancy", "site": ["O", "4i", 0.4966, 0, 0.0857]}, "method": {"name": "HSE06 supercell at one k-point, with the atoms held where r²SCAN left them after a search in PBEsol, and corrected for its size", "program": "VASP 6.6.1, with our DFT code for the band gap and the permittivities, and pydefect 0.10.1 for the correction", "known_error": "Seven anion vacancies' levels were 0.5 eV from measured ones on average."}, "notes": ["The remaining notes are on the crystal's structure and ground state.", "The gap in r²SCAN is typically 20 to 30% too narrow, by our tests."], "caution": "Some of these results are doubtful; see the notes after them.", "values": {"host_band_gap_eV": 2.27, "stable_charges": [2, 1, 0], "further_charges_may_be_stable": true, "transition_levels": [{"charges": "+2/+1", "above_valence_band_eV": 1.38, "below_conduction_band_eV": 0.89}, {"charges": "+1/0", "above_valence_band_eV": 2.19, "below_conduction_band_eV": 0.09}]}, "structure": {"cell": {"a": 15.784, "b": 4.097, "c": 16.79, "beta": 101.04}, "sites": [["La", "4i", 0.0165, 0, 0.1673], ["La", "4i", 0.0778, 0, 0.5933], ["La", "4i", 0.2667, 0, 0.2064], ["La", "4i", 0.3592, 0, 0.5859], ["La", "4i", 0.3756, 0, 0.9755], ["O", "4i", 0.1379, 0, 0.0964], ["O", "4i", 0.4966, 0, 0.0857], ["N", "4i", 0.0728, 0, 0.4504], ["S", "4i", 0.1785, 0, 0.9005], ["S", "4i", 0.2869, 0, 0.4058], ["S", "4i", 0.3424, 0, 0.7567], ["S", "4i", 0.453, 0, 0.2836]], "relaxed_in": "r²SCAN", "starting_structure": "a calculated one from the Materials Project"}, "ground_state": {"method": "r²SCAN", "program": "our DFT code", "energy_above_hull_meV_per_atom": 3, "magnetic_order": "none"}, "notes_on_the_results": {"notes": ["Charges from +2 to 0 were calculated, in a supercell of 72 atoms whose images lie 10.0 Å apart. There, at one mean-value k-point, away from Γ, VASP relaxed six defect structures with PBEsol, and then, with r²SCAN, the best at each charge that the defect held. A relaxation stops, often at its first step in the second functional, once it is predicted to gain under 4 meV more in the first or 8 meV in the second, and that gain is counted. One that runs out of steps may have up to 50 meV left. The size correction (after Kumagai and Oba) uses a static permittivity of 19 to 21 by axis. Of two sites it is on the one that is lowest at a charge of +2, by 0.01 eV in PBEsol. Its other charges were started only there, and on another site its levels may differ.", "VASP then ran HSE06 on three of the defect's structures and on the perfect cell, with the atoms held. Those are the states that were stable in r²SCAN or might become so, and the hybrid hasn't tested any other charge. The valence-band top is the perfect cell's highest level, moved by r²SCAN's step from its k-point to the true top, and the gap of 2.3 eV is HSE06's by our DFT code.", "As the Fermi level rises through the gap, the defect's charge goes from +2 to +1, then 0. (+2/+1) lies 1.38 eV above the valence-band top and 0.89 eV below the conduction-band bottom. (+1/0) lies 2.19 eV above the valence-band top and 0.09 eV below the conduction-band bottom. No negative state was found to be stable in the gap.", "Counting from the valence-band top, the study from r²SCAN's energies, in the same gap, has (+2/+1) at 1.33 eV; (+1/0) at 2.14 eV.", "At a charge of +2, its 4 nearest La (at first 2.39 to 2.45 Å away) move about 0.25 Å outwards, and its nearest O (at first 2.90 Å away) moves about 0.35 Å inwards. At a charge of +1, with one unpaired electron and 83% of the atoms' spin on four La, its 4 nearest La (at first 2.39 to 2.45 Å away) move about 0.15 Å outwards, and its nearest O (at first 2.90 Å away) moves about 0.15 Å inwards. At a charge of 0, its 4 nearest La (at first 2.39 to 2.45 Å away) move about 0.15 Å outwards, and its nearest O (at first 2.90 Å away) moves about 0.1 Å inwards.", "Much of the conduction-band bottom lies on La, whose 4f levels r²SCAN misplaces, so the defect's levels are less sure than usual. No run was made at a negative charge, since the search stops where PBEsol shows no level of the defect's own for more electrons, so such a state isn't ruled out."]}, "run_times": {"this_property": ["Our DFT code, r²SCAN single point (24 atoms, 24 k-points): 19 s on 4 vCPUs (Intel Xeon).", "Our DFT code, HSE06 single point with band energies (24 atoms, 24 k-points, bands at 3 k-points): 4.4 min on 32 vCPUs (Intel Xeon).", "Our DFT code, r²SCAN single point with band energies (24 atoms, 40 k-points, bands at 4 k-points): 13 s on 16 vCPUs (Intel Xeon).", "Our DFT code, r²SCAN DFPT Γ-point phonons, permittivity and Born charges with their ground state (24 atoms, 40 k-points, 160-point k-mesh for the field's response in a reduced basis): 66 min on 16 vCPUs (AMD EPYC).", "pydefect, finite-size charge corrections, 8 runs: 1 to 3 s each on 4 vCPUs (AMD EPYC), summing to 14 s.", "Its runs, timed or not, include those on the perfect crystal, and the semilocal search for the defect's structures."]}}